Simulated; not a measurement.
{"material": "LuNiAl2", "space_group": "Cmcm (63)", "method": "Plane-wave PAW DFT in our DFT code, on a perfect, fully ordered crystal, which may really be disordered, or stable only at another pressure or temperature. The main method, r²SCAN, relaxed it at 0 K within its space group, and searched its primitive cell for a lower electronic or magnetic state. Its Fermi surface is in r²SCAN, PBEsol, LAK (the meta-GGA of Lebeda, Aschebrock and Kümmel), HSE06 and r²SCAN with spin–orbit coupling, all from that structure and any moments, with no further search. Spin–orbit coupling is left out unless it's named. The interpolated bands were cut into sheets at a row of energies, for a thermal mean at 295 K, and Chambers's formula was summed over the electrons' semiclassical orbits on them, without magnetic breakdown. Except in any section on phonons, the scattering isn't calculated. Every state is assumed to have either the same mean free path λ or the same relaxation time, whose size then cancels from the weak-field Hall coefficient.", "definitions": "The Hall tensor R is that of E = (R B) × J, and is negative for electrons. Its mean is a third of its trace. The Hall density is 1/|eR|, from that mean, and counts the carriers only for a single round pocket. ρλ is the resistivity times an equal path, and its mean is that of the mean conductivity. The Hall mobility is the size of the mean R over the mean resistivity, so in an anisotropic metal it mixes directions. It's left out where the anisotropy is extreme, or puts it above the mobility for every choice of axes. The ballistic conductance is per area of the named plane. x lies along a, y in the plane of a and b, and z at right angles to both.", "tests": "Our tests, as shares of a Hall tensor's largest component (or of 0.5e-10 m³/C, if that is more), for assumed scattering: in the main method, finer meshes and sheets moved about 4,000 metals' tensors at 0 K by a median 0.3%, about one in 100 by over 10%, and the worst by 56%. Our own sum over the triangles stands in for the orbits where the usual sheets failed, where ρλ differs over tenfold between directions, or where the tensors at 0 and 295 K lie very far apart. In PBEsol, VASP with BoltzTraP2 repeated 131 cells of up to 8 atoms within a median 2.5% for equal paths and 5% for equal times, though a tenth were over about 20% off, and the worst 73%. The finer settings moved the mean transverse magnetoresistance at 100 T nm by a median 0.3% of itself and up to 20%, where it's over 0.001%. HSE06's k-mesh is twice as coarse as the others', and neither it nor the phonons' meshes were tested.", "lab_check": "Our Hall coefficients missed their lab check, which was fixed beforehand for equal paths. In 15 nonmagnetic compounds at room temperature, two of them silicides and none an aluminide, the main method's differed from the measured ones by a median 59%, with one sign wrong, and 5 of 14 elements' signs were wrong too. For equal times the compounds' differed by 57%, with no sign wrong. With the phonons' own scattering they differed by 39%, with no sign wrong, in the 14 that gave a value. Most of the measurements are of films or were read off figures, and three doubtful ones were left out. Other studies of three of our worst misses, which we looked for only afterwards, differ from those used by up to tenfold and lie nearer to ours, so these figures may overstate our errors up to twofold.", "series": ["Crystals in Cmcm with 4 Al, 2 Ni and 2 X in the primitive cell: Hall coefficients"], "doubts": ["Some of these results are doubtful; see the notes after them."], "with_the_phonons'_scattering": "Its phonons weren't calculated, so its stability is unchecked too.", "Hall_coefficient_at_295_K_for_assumed_scattering_1e-10_m3_C": {"r²SCAN": {"equal_mean_free_paths": {"field along a": 1.5, "field along b": 4.33, "field along c": 2.51, "mean": 2.78}, "equal_relaxation_times": {"field along a": -0.061, "field along b": 1.97, "field along c": 3.1, "mean": 1.67}}, "PBEsol": {"equal_mean_free_paths": {"field along a": 1.75, "field along b": 4.21, "field along c": 2.6, "mean": 2.85}, "equal_relaxation_times": {"field along a": -0.167, "field along b": 1.49, "field along c": 3.3, "mean": 1.54}}, "LAK": {"equal_mean_free_paths": {"field along a": 1.49, "field along b": 4.36, "field along c": 2.42, "mean": 2.76}, "equal_relaxation_times": {"field along a": 0.028, "field along b": 2.25, "field along c": 3.01, "mean": 1.76}}, "HSE06": {"equal_mean_free_paths": {"field along a": 1.72, "field along b": 4.27, "field along c": 2.44, "mean": 2.81}, "equal_relaxation_times": {"field along a": -0.311, "field along b": 2.32, "field along c": 3.04, "mean": 1.68}}, "r²SCAN with spin–orbit coupling": {"equal_mean_free_paths": {"field along a": 1.26, "field along b": 4.41, "field along c": 2.54, "mean": 2.74}, "equal_relaxation_times": {"field along a": -0.003, "field along b": 2.16, "field along c": 3.19, "mean": 1.78}}}, "its_mean_for_equal_paths": {"sign": "All 5 methods with a value have it positive, though they share that assumption.", "range_across_methods_1e-10_m3_C": 0.11, "as_percent_of_their_mean_size": 3.9}, "from_that_mean": {"r²SCAN": {"sign": "as of holes", "Hall_density_1e22_per_cm3": 2.24, "Hall_density_per_atom": 0.376, "Hall_mobility_for_each_nm_of_path_cm2_V_s": 1.67}, "PBEsol": {"sign": "as of holes", "Hall_density_1e22_per_cm3": 2.19, "Hall_density_per_atom": 0.366, "Hall_mobility_for_each_nm_of_path_cm2_V_s": 1.72}, "LAK": {"sign": "as of holes", "Hall_density_1e22_per_cm3": 2.26, "Hall_density_per_atom": 0.379, "Hall_mobility_for_each_nm_of_path_cm2_V_s": 1.66}, "HSE06": {"sign": "as of holes", "Hall_density_1e22_per_cm3": 2.22, "Hall_density_per_atom": 0.372, "Hall_mobility_for_each_nm_of_path_cm2_V_s": 1.69}, "r²SCAN with spin–orbit coupling": {"sign": "as of holes", "Hall_density_1e22_per_cm3": 2.28, "Hall_density_per_atom": 0.382, "Hall_mobility_for_each_nm_of_path_cm2_V_s": 1.63}}, "by_band_in_r²SCAN_for_equal_paths": {"about": "The bands near the Fermi level, upwards in energy, but for those with next to no part. Two that a screw axis sticks together on a face of the zone count as one.", "bands": [{"percent_of_the_conductivity": 24.4, "part_of_the_mean_Hall_coefficient_1e-10_m3_C": 1.8}, {"percent_of_the_conductivity": 75.6, "part_of_the_mean_Hall_coefficient_1e-10_m3_C": 0.977}]}, "magnetoresistance": {"about": "The rise of the resistivity in a field, in % and to no finer than 0.001, for equal paths. It depends only on the field times the path. A mean is over fields and currents along x, y and z. These values have no lab check.", "transverse_mean": {"r²SCAN": {"100 T nm": 0.97, "1000 T nm": 24.0}, "PBEsol": {"100 T nm": 1.0, "1000 T nm": 25.0}, "LAK": {"100 T nm": 0.93, "1000 T nm": 24.0}, "HSE06": {"100 T nm": 1.0, "1000 T nm": 24.0}, "r²SCAN with spin–orbit coupling": {"100 T nm": 1.3, "1000 T nm": 33.0}}, "longitudinal_mean": {"r²SCAN": {"100 T nm": 0.41, "1000 T nm": 8.9}, "PBEsol": {"100 T nm": 0.43, "1000 T nm": 9.4}, "LAK": {"100 T nm": 0.38, "1000 T nm": 8.8}, "HSE06": {"100 T nm": 0.45, "1000 T nm": 9.0}, "r²SCAN with spin–orbit coupling": {"100 T nm": 0.36, "1000 T nm": 8.6}}, "in_r²SCAN_at_100_T_nm": {"field along x": {"current along x": 0.17, "current along y": 0.88, "current along z": 1.7}, "field along y": {"current along x": 0.27, "current along y": 0.3, "current along z": 1.6}, "field along z": {"current along x": 0.37, "current along y": 0.97, "current along z": 0.75}}}, "Fermi_surface": {"r²SCAN": {"rho_lambda_1e-16_ohm_m2": {"along a": 11.6, "along b": 18.5, "along c": 25.1, "mean": 16.7}, "mean_speed_1e5_m_s": 5.89, "ballistic_conductance_1e15_S_m2": {"(001)": 0.331, "(100)": 0.552, "(010)": 0.374, "(110)": 0.546, "(101)": 0.505, "(011)": 0.385, "(111)": 0.508}}, "PBEsol": {"rho_lambda_1e-16_ohm_m2": {"along a": 11.6, "along b": 18.3, "along c": 24.9, "mean": 16.6}, "mean_speed_1e5_m_s": 5.45, "ballistic_conductance_1e15_S_m2": {"(001)": 0.33, "(100)": 0.554, "(010)": 0.379, "(110)": 0.547, "(101)": 0.509, "(011)": 0.387, "(111)": 0.511}}, "LAK": {"rho_lambda_1e-16_ohm_m2": {"along a": 11.6, "along b": 18.5, "along c": 24.9, "mean": 16.7}, "mean_speed_1e5_m_s": 6.04, "ballistic_conductance_1e15_S_m2": {"(001)": 0.332, "(100)": 0.551, "(010)": 0.372, "(110)": 0.546, "(101)": 0.504, "(011)": 0.385, "(111)": 0.508}}, "HSE06": {"rho_lambda_1e-16_ohm_m2": {"along a": 11.7, "along b": 18.5, "along c": 24.5, "mean": 16.6}, "mean_speed_1e5_m_s": 6.92, "ballistic_conductance_1e15_S_m2": {"(001)": 0.338, "(100)": 0.551, "(010)": 0.374, "(110)": 0.546, "(101)": 0.504, "(011)": 0.39, "(111)": 0.508}}, "r²SCAN with spin–orbit coupling": {"rho_lambda_1e-16_ohm_m2": {"along a": 11.6, "along b": 18.5, "along c": 25.9, "mean": 16.8}, "mean_speed_1e5_m_s": 5.84, "ballistic_conductance_1e15_S_m2": {"(001)": 0.321, "(100)": 0.551, "(010)": 0.372, "(110)": 0.545, "(101)": 0.504, "(011)": 0.379, "(111)": 0.507}}}, "at_0_K": {"Hall_coefficient_1e-10_m3_C": {"r²SCAN": {"equal_mean_free_paths": {"field along a": 2.09, "field along b": 4.6, "field along c": 3.07, "mean": 3.25}, "equal_relaxation_times": {"field along a": -0.239, "field along b": 1.95, "field along c": 3.1, "mean": 1.6}}}, "largest_change_of_a_component_with_finer_meshes_and_sheets_in_r²SCAN": {"equal_mean_free_paths": {"1e-10_m3_C": 0.009, "percent_of_the_largest_component": 0.2}, "equal_relaxation_times": {"1e-10_m3_C": 0.01, "percent_of_the_largest_component": 0.3}}}, "copper_calculated_likewise": {"Hall_coefficient_at_295_K_1e-10_m3_C": {"with_the_phonons'_scattering": {"r²SCAN": -0.399, "PBEsol": -0.389, "RPBE": -0.477}, "equal_mean_free_paths": {"r²SCAN": -0.357, "PBEsol": -0.358, "LAK": -0.35, "HSE06": -0.375}, "equal_relaxation_times": {"r²SCAN": -0.452, "PBEsol": -0.453, "LAK": -0.444, "HSE06": -0.472}}, "transverse_magnetoresistance_at_100_T_nm_percent": {"r²SCAN": 0.027, "PBEsol": 0.027, "LAK": 0.027, "HSE06": 0.028}}, "structure_in_r²SCAN": {"conventional_cell": {"lengths_A": [4.0157, 9.8347, 6.7821], "angles_deg": [90.0, 90.0, 90.0]}, "primitive_vectors_A": [[2.0079, -4.9173, 0.0], [2.0079, 4.9173, 0.0], [0.0, 0.0, 6.7821]], "fractional_sites": [["Lu", 0.9366, 0.0634, 0.25], ["Lu", 0.0634, 0.9366, 0.75], ["Ni", 0.214, 0.786, 0.25], ["Ni", 0.786, 0.214, 0.75], ["Al", 0.6533, 0.3467, 0.0536], ["Al", 0.3467, 0.6533, 0.5536], ["Al", 0.6533, 0.3467, 0.4464], ["Al", 0.3467, 0.6533, 0.9464]]}, "notes_on_the_results": {"doubts": ["In HSE06 the program warned of a possible lower state, with a gap or unpaired spins, though true metals can get that warning too. None was searched for.", "For a field along at least one axis, the Hall coefficient's sign depends on the scattering.", "In r²SCAN its ρλ differs 2.2-fold between directions, so a polycrystal's Hall coefficient can lie far from this mean."]}, "run_times": ["r²SCAN relaxation of the crystal, with a search for lower electronic states, in our DFT code (8 atoms): 414 s on 32 vCPUs (AMD EPYC).", "r²SCAN Fermi sheets at 295 K, with their orbits in a magnetic field, in our DFT code (8 atoms): 224 s on 16 vCPUs (Intel Xeon).", "r²SCAN Fermi sheets at 0 K, with their orbits in a magnetic field, in our DFT code, 2 runs (8 atoms): 30 to 66 s each on 16 vCPUs (AMD EPYC).", "PBEsol Fermi sheets at 295 K, with their orbits in a magnetic field, in our DFT code (8 atoms): 302 s on 16 vCPUs (Intel Xeon).", "LAK Fermi sheets at 295 K, with their orbits in a magnetic field, in our DFT code (8 atoms): 212 s on 16 vCPUs (Intel Xeon).", "HSE06 Fermi sheets at 295 K, with their orbits in a magnetic field, in our DFT code (8 atoms): 187 s on 16 vCPUs (AMD EPYC).", "r²SCAN with spin–orbit coupling Fermi sheets at 295 K, with their orbits in a magnetic field, in our DFT code (8 atoms): 294 s on 16 vCPUs (Intel Xeon)."]}